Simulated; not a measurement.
{"material": "amorphous Si₇₆Al₂₄ oxynitride with 5% N", "nominal_atomic_percent": {"Al": 8.47, "N": 3.24, "O": 61.48, "Si": 26.82}, "how_its_cells_were_made": "The learned potential PET-MAD-S 1.6 cooled 6 melts of about 102 atoms (starting temperature 4200 to 4500 K) at 93 to 99 K/ps, with its pressure corrected to DFT's, to 45% of their starting temperature, and then to 300 K in a few ps. VASP, in r²SCAN+rVV10 without spin, then relaxed each glass's atoms and volume at 0 K. Springs kept the hot anions from pairing. So fast a quench leaves more disorder than a real glass has, and the composition may really crystallise or unmix.", "cell": "Number 3 of 6. One cell's values scatter about the glass's.", "atoms_in_the_cell": {"Al": 9, "N": 3, "O": 63, "Si": 27}, "structure": {"method": "A learned potential's quench, last relaxed in r²SCAN+rVV10 by our DFT code.", "cubic_cell_side_angstrom": 11.449, "positions_angstrom": {"Al": [[7.85, 9.47, 9.85], [3.15, 8.76, 4.65], [3.54, 4.91, 7.42], [7.02, 9.24, 6.88], [0.13, 6.94, 9.25], [1.51, 2.78, 5.99], [7.08, 10.3, 1.49], [2.08, 8.91, 7.83], [3.23, 2.42, 3.02]], "N": [[0.2, 11.17, 2.05], [1.72, 8.01, 3.74], [11.18, 3.62, 6.05]], "O": [[4.4, 3.44, 7.15], [6.07, 7.86, 6.72], [10.28, 6.94, 10.53], [4.03, 6.95, 11.01], [4.68, 1.24, 5.88], [1.99, 8.31, 6.14], [6.62, 5.87, 5.07], [7.96, 5.43, 11.15], [5.17, 7.17, 1.88], [3.73, 10.19, 5.44], [5.39, 11.09, 1.35], [9.31, 1.61, 9.33], [7.73, 7.71, 9.84], [2.24, 1.51, 6.88], [8.53, 9.23, 6.15], [3.13, 2.94, 4.75], [11.01, 9.3, 0.22], [7.39, 3.38, 9.57], [9.93, 1.4, 2.97], [7.35, 10.1, 11.29], [0.2, 2.0, 10.62], [4.77, 2.65, 2.38], [4.55, 0.37, 8.29], [2.33, 10.57, 7.89], [2.65, 6.44, 1.73], [1.9, 8.99, 1.27], [2.98, 0.41, 2.88], [9.43, 9.67, 9.17], [10.07, 10.73, 4.55], [7.06, 1.26, 8.02], [6.71, 4.47, 2.88], [1.61, 2.34, 2.38], [0.62, 1.05, 4.4], [6.75, 3.25, 0.63], [5.41, 11.43, 3.83], [3.19, 7.97, 8.7], [0.08, 7.14, 1.65], [0.58, 6.11, 5.39], [9.59, 1.62, 5.56], [1.92, 4.39, 6.82], [8.66, 10.72, 2.15], [8.51, 4.0, 4.88], [9.35, 3.27, 11.33], [3.43, 5.36, 9.04], [8.7, 3.26, 7.33], [6.67, 9.09, 2.78], [11.34, 5.85, 7.93], [9.75, 0.72, 0.33], [0.39, 8.65, 8.59], [2.4, 1.27, 9.42], [4.18, 6.03, 6.25], [6.78, 10.08, 8.5], [10.84, 8.36, 5.29], [8.95, 7.61, 0.88], [5.9, 3.32, 5.0], [1.49, 6.71, 10.25], [1.6, 11.13, 11.28], [4.8, 7.75, 4.45], [4.02, 9.41, 2.92], [0.07, 11.28, 9.27], [6.14, 10.78, 6.37], [4.69, 4.83, 1.07], [10.76, 10.38, 6.98]], "Si": [[5.73, 3.79, 1.76], [9.9, 0.2, 1.85], [4.55, 2.82, 5.72], [3.03, 6.74, 9.74], [8.54, 6.89, 10.9], [5.32, 8.33, 2.94], [10.0, 9.66, 5.75], [8.12, 2.38, 8.54], [1.23, 0.84, 2.85], [0.83, 7.67, 5.12], [4.11, 6.33, 1.02], [6.06, 0.03, 7.94], [10.83, 10.02, 8.56], [4.44, 11.0, 2.6], [7.85, 3.83, 11.05], [10.39, 0.84, 4.43], [9.52, 3.21, 5.93], [10.03, 1.91, 10.76], [0.85, 10.13, 0.83], [6.98, 4.4, 4.47], [5.45, 6.79, 5.72], [0.42, 5.07, 6.62], [1.08, 0.72, 10.14], [4.92, 11.23, 5.34], [2.9, 0.59, 8.03], [1.6, 7.61, 2.11], [10.53, 7.79, 0.58]]}}, "density": {"method": "The volume that VASP's r²SCAN+rVV10 gave after the learned potential's quench.", "known_error": "It was 4% from the measured density (root mean square) in 45 oxide glasses and dense films.", "g_per_cm3": 2.27}, "thermal_conductivity": {"method": "Calculated by the harmonic theory of Allen and Feldman, in r²SCAN+rVV10 without spin, by our plane-wave PAW DFT code. That relaxed the cell's atoms again at its volume, to 0.003 eV/Å, and found its force constants by perturbation theory, at 500 eV and Γ. They were interpolated to 4×4×4 wavevectors, with the long-ranged forces of the Born charges. A mode's diffusivity sums its couplings to the others by the heat flux, and we gave that sum's delta function a Gaussian's standard deviation of 1.5 meV, which is four spacings of the lower half of the modes. The modes have Bose–Einstein statistics, and the structure is frozen at every temperature. Anharmonicity, the long free paths of sound waves, any electrons' heat and a film's interfaces are left out.", "known_error": "It usually reads low, and it failed its check on films. For about 55 bulk oxide glasses at room temperature, it gave a median 0.8 of the measured value, and 0.65 to 1.1 for eight in ten. About a quarter of those were measured as diffusivities, which we multiplied by our own heat capacities. For 19 oxide and nitride films the median was 0.8 too, but that range was 0.5 to 1.6, and it predicted the changes between one laboratory's films no better than assuming none. In–Zn and In–Ga–Zn oxides read 0.45 to 0.75, and no oxide of Hf or Zr could be checked. Other temperatures are nearly unchecked, and the cold values can be much lower still, as Si₃N₄'s was at 100 K.", "at_300_k_w_per_m_k": 0.941, "along_x_y_and_z_at_300_k_w_per_m_k": [0.991, 0.932, 0.901], "by_temperature_w_per_m_k": {"100 K": 0.457, "150 K": 0.644, "200 K": 0.775, "250 K": 0.87, "300 K": 0.941, "400 K": 1.04, "500 K": 1.1, "600 K": 1.14}}, "dielectric_response": {"method": "Perturbation theory in r²SCAN+rVV10 by our DFT code, on a shifted 2×2×2 mesh, with the ions' part from the harmonic modes at Γ. One soft mode can dominate that part in a cell.", "known_error": "These weren't themselves checked against measurements. In 356 oxide cells both constants were a median 2% above those of a method in VASP, whose static constant erred by about 25% against measured oxides. That one was 1.6 to 1.8 times too high for five of nine films with much La or Zr, and only 0.4 to 0.6 of the four highest measured constants, those of Nb₂O₅, SrTa₂O₆, LaLuO₃ and a bismuth borate.", "electronic_dielectric_constant": 2.25, "static_dielectric_constant": 4.48, "mean_born_charges_e": {"Al": 2.65, "N": -1.94, "O": -1.63, "Si": 3.14}}, "run_times": ["r²SCAN+rVV10 relaxation, perturbation theory with a field and Allen–Feldman sums in our DFT code (102 atoms): 399 s on 16 vCPUs (AMD EPYC)."]}